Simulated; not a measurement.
{"formula": "Al4SiO8", "space_group": "C2/m", "property": "point defect", "of": {"defect": "Mg on Al's site", "site": ["Al", "4i", 0.2415, 0, 0.6399]}, "method": {"name": "HSE06 supercell at one k-point, with the atoms held where r²SCAN left them after a search in PBEsol, and corrected for its size", "program": "VASP 6.6.1, with our DFT code for the band gap and the permittivities, and pydefect 0.10.1 for the correction", "known_error": "Only two deep acceptors' levels were checked, which were 0.06 and 0.13 eV deeper than measured; it binds localised holes less deeply than our study in r²SCAN, by up to 2 eV in the widest gaps."}, "notes": ["Charges from +1 to −1 were calculated, in a supercell of 104 atoms whose images lie 10.7 Å apart. There, at one mean-value k-point, away from Γ, VASP relaxed nine defect structures with PBEsol, and then, with r²SCAN, the best at each charge that the defect held. A relaxation stops, often at its first step in the second functional, once it is predicted to gain under 4 meV more in the first or 8 meV in the second, and that gain is counted. One that runs out of steps may have up to 50 meV left. The size correction (after Kumagai and Oba) uses a static permittivity of 7.1 to 10.0 by axis. Of two sites it is on the one that is lowest at a charge of −1, by 0.18 eV in PBEsol. Its other charges were started only there, and on another site its levels may differ.", "Only the nearest neighbours are listed, so longer bonds may be left out.", "The remaining notes are on the crystal's structure and ground state.", "The gap in r²SCAN is typically 20 to 30% too narrow, by our tests."], "caution": "Some of these results are doubtful; see the notes after them.", "values": {"host_band_gap_eV": 6.63, "stable_charges": [0, -1], "further_charges_may_be_stable": true, "transition_levels": [{"charges": "0/-1", "above_valence_band_eV": 0.77, "below_conduction_band_eV": 5.86}]}, "structure": {"cell": {"a": 11.779, "b": 2.854, "c": 9.036, "beta": 125.56}, "sites": [["Al", "4i", 0.2415, 0, 0.6399], ["Al", "4i", 0.4611, 0, 0.2804], ["Si", "2a", 0, 0, 0], ["O", "4i", 0.1116, 0, 0.6974], ["O", "4i", 0.1577, 0, 0.2116], ["O", "4i", 0.3558, 0, 0.5391], ["O", "4i", 0.4427, 0, 0.0728]], "relaxed_in": "r²SCAN", "starting_structure": "a calculated one from the Open Quantum Materials Database"}, "ground_state": {"method": "r²SCAN", "program": "our DFT code", "energy_above_hull_meV_per_atom": 61, "magnetic_order": "none"}, "notes_on_the_results": {"notes": ["VASP then ran HSE06 on two of the defect's structures and on the perfect cell, with the atoms held. Those are the states that were stable in r²SCAN or might become so, and the hybrid hasn't tested any other charge. The valence-band top is the perfect cell's highest level, moved by r²SCAN's step from its k-point to the true top, and the gap of 6.6 eV is HSE06's by our DFT code.", "As the Fermi level rises through the gap, the defect's charge goes from 0 to −1. (0/−1) lies 0.77 eV above the valence-band top and 5.86 eV below the conduction-band bottom. No positive state was found to be stable in the gap (but no starting structure put a second hole into the first one's distortion).", "Counting from the valence-band top, the study from r²SCAN's energies, in the same gap, has (0/−1) at 1.64 eV. That study's energy at a charge of 0 isn't plain r²SCAN's, whose self-interaction tends to spread a carrier. The trapped hole's energy is taken from its orbital, as calculated in the same structure without that carrier.", "At a charge of −1, it has 6 O at 1.94 to 2.13 Å, where Al had 6 O at 1.84 to 2.02 Å. At a charge of 0, with one unpaired electron and 70% of the atoms' spin on one O, it has 6 O at 1.95 to 2.10 Å, where Al had 6 O at 1.84 to 2.02 Å.", "With self-interaction taken out, the study in r²SCAN traps a hole 1.64 eV from the valence-band top, at a charge of 0. Methods can differ by half an eV or more on such a carrier, even on one structure.", "HSE06 often makes so wide a gap too narrow, by a few tenths of an eV or, in the widest, by over 2 eV, so levels may lie further from one edge or both than is given, and one just inside the true gap may be missed."]}, "run_times": {"this_property": ["Our DFT code, r²SCAN single point (13 atoms, 80 k-points): 5 s on 4 vCPUs (Intel Xeon 6975P-C).", "Our DFT code, HSE06 single point with band energies (13 atoms, 48 k-points, bands at 1 k-point): 3.9 min on 16 vCPUs (AMD EPYC).", "Our DFT code, r²SCAN single point with band energies (13 atoms, 144 k-points, bands at 4 k-points): 7 s on 4 vCPUs (AMD EPYC).", "Our DFT code, r²SCAN DFPT Γ-point phonons, permittivity and Born charges with their ground state (13 atoms, 80 k-points, further k-points of its own for the field's response): 16 s on 16 vCPUs (AMD EPYC).", "pydefect, finite-size charge corrections, 16 runs: 2 to 3 s each on 4 vCPUs, summing to 38 s.", "Its runs, timed or not, include those on the perfect crystal, and the semilocal search for the defect's structures."]}}